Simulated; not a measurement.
{"title": "H₂(g) → H* + H*, at two atoms of one trimer (bare As and bare As) on InAs(111)B-2×2", "sort": "dissociative adsorption", "process": "epitaxy on InAs from the vapour, or its doping, pretreatment or contamination", "equation": "H₂(g) → H* + H*", "surface": "InAs(111)B-2×2: one As trimer and one rest atom in each 2×2 unit. It is clean. The site is two atoms of one trimer (As and As), which are bare. In the equation, * marks a group on the surface.", "molecules": ["hydrogen"], "series": [{"series": "dissociative adsorption, as the crystal changes (reaction: H₂(g) → H* + H*; face: (111)B-2×2; cover of the other sites: none; at two atoms of one trimer (bare As and bare As))", "what_changes": "the crystal", "here": "InAs"}, {"series": "dissociative adsorption, as the reaction changes (crystal: InAs; face: (111)B-2×2; cover of the other sites: none; at two atoms of one trimer (bare As and bare As))", "what_changes": "the reaction", "here": "H₂(g) → H* + H*"}, {"series": "dissociative adsorption, as the face changes (reaction: H₂(g) → H* + H*; crystal: InAs; cover of the other sites: none)", "what_changes": "the face", "here": "(111)B-2×2, at two atoms of one trimer (bare As and bare As)"}], "method": {"slab": "The slab has 6 atomic layers, and was built at the bulk's r²SCAN+rVV10 lattice constants. Its lowest two layers are held, as is the underside's ending of H on three dangling bonds in four and AsH₃ on the fourth. The top's reconstruction and cover were chosen, and weren't tested against others. For this record DFT relaxed all but the 45 held atoms of the slab's 102 (In₃₆As₄₈H₁₈), in a periodic cell of 14.90 by 14.90 Å at 60° (1.92 nm²) that is 30 Å high.", "dft": "Plane-wave PAW DFT in our DFT code, with a cutoff of 510 eV (around which the plane waves fade out), a 2×2 mesh of k-points shifted from Γ by 0.5 and 0.5 of a step, Gaussian smearing of 0.02 eV and a dipole correction. Each gas is one molecule in a box, at the same cutoff. Structures were converged on r²SCAN+rVV10's own forces, to 0.03 eV/Å unless a doubt says otherwise, by our optimiser, in which a learned potential only chooses the next point. Each energy is then a single point with a search for lower electronic states, magnetic ones included. The values in HSE06-D3(BJ), rev-vdW-DF2 and RPBE are such single points on r²SCAN+rVV10's structures, and not those methods' own minima or saddles. RPBE has no dispersion term, so can put a state that dispersion binds, as it does a large adsorbed molecule, far too high.", "search": "Paths were searched with the potential PET-MAD (PET-MAD-S 1.6, learned from r²SCAN without spin), with D3(BJ) added. From 2 choices of reacting atoms it relaxed 95 poses with the bonds half made, tried to climb from 2 of them to saddles, and drove the bonds from 10 other starts, and found 10 paths, repeats included. 3 of the lowest paths were then tried in DFT. The record gives one that runs downhill from the gas if there is one, and otherwise the lowest, preferring those without side reactions. Each saddle has a negative curvature in DFT, and was followed down on both sides. A lower path, or another reaction altogether, may exist. Any barrier between the gas and the path's start wasn't searched for in DFT.", "zero_point_terms": "They are harmonic, from the vibrations of 7 atoms at and around the reacting bonds, with all the others held. Each is for r²SCAN+rVV10's own states, and needn't suit a method whose value is between others.", "warnings": "The optimiser's points go through the program's interface for dynamics, which can warn of a trajectory's energy whenever the search jumps to an unrelated structure. A real change of electronic state at a given structure shows against its single point, and is then listed as a doubt."}, "known_errors": ["This sort of step missed our check against measurements. Against 3 measured activation energies of hydrides' and HCl's sticking on Si(001) and Ge(001), with zero-point terms added and the lowest of our mechanisms for each, r²SCAN+rVV10 was off by 0.33 eV on average (98% of their mean size), and too low in each. On the same structures the error was 0.26 eV (77%) in HSE06-D3(BJ), 0.21 eV (62%) in rev-vdW-DF2, 0.19 eV (57%) in RPBE. An apparent activation energy of sticking is only a rough measure of the saddle's energy from the gas.", "In 94 random steps of this kind, a second search with two to four times the tries found a path more than 0.1 eV lower, or one with no barrier, in 6, where barriers averaged 1.0 eV. Six slower ones hadn't ended, and neither search can find a mechanism that wasn't among its routes.", "On our structures, mostly of non-metals, VASP's single points repeated 133 of r²SCAN+rVV10's barriers to 0.008 eV on average (1% of their mean size), and 159 reaction energies to 0.012 eV (1%). A finer k-mesh moved such values by under 0.01 eV on average (under 1%), and by 0.17 eV at most.", "Energies are electronic ones, extrapolated to no smearing, with no zero-point, thermal or entropy terms and no spin–orbit coupling. They hold for this slab and coverage, and the slab's size wasn't varied for this case."], "doubts": ["Some of these results are doubtful; see the notes after them."], "reacting_bonds": {"site_and_mechanism": "H goes to a surface As atom and H to the other", "bonds_to_form": ["H103–As98", "H104–As97"], "bonds_to_break": ["H103–H104"], "bonds_free_to_break_or_stay": ["As97–As98"]}, "outcome": "One saddle was found on the path.", "values": [{"quantity": "barrier", "definition": "The energy of the saddle less that of intermediate 1.", "eV": null, "withheld_because": ["The single point of the saddle, whose energy is the one used, lies 0.55 eV below the run that made its structure, so the two are probably in different electronic states."]}, {"quantity": "saddle's energy from the gas", "definition": "The energy of the saddle less that of the reactants apart. It's negative where the saddle lies below the gas's level.", "eV": null, "withheld_because": ["The single point of the saddle, whose energy is the one used, lies 0.55 eV below the run that made its structure, so the two are probably in different electronic states."]}, {"quantity": "reverse barrier", "definition": "The energy of the saddle less that of the path's end.", "eV": null, "withheld_because": ["The single point of the saddle, whose energy is the one used, lies 0.55 eV below the run that made its structure, so the two are probably in different electronic states."]}, {"quantity": "adsorption energy", "definition": "The energy of intermediate 1 less that of the reactants apart. It's negative where the gas binds, before it reacts. Only places near the reacting sites were searched.", "eV": {"r²SCAN+rVV10": -0.02, "HSE06-D3(BJ)": -0.06, "rev-vdW-DF2": -0.03, "RPBE": 0.01}, "agreement": "The slab's 3 methods with dispersion agree on the sign, and span 0.04 eV.", "zero_point_term_to_add_eV": {"r²SCAN+rVV10": 0.03}}, {"quantity": "reaction energy", "definition": "The energy of the path's end less that of the reactants apart. It's negative where the step releases energy. The product is the minimum in which this path ends, and may not be the lowest.", "eV": {"r²SCAN+rVV10": 0.14, "HSE06-D3(BJ)": 0.05, "rev-vdW-DF2": 0.26, "RPBE": 0.42}, "agreement": "The slab's 3 methods with dispersion agree on the sign, and span 0.21 eV, or 150% of r²SCAN+rVV10's value. RPBE, without dispersion, has the same sign as r²SCAN+rVV10.", "zero_point_term_to_add_eV": {"r²SCAN+rVV10": 0.13}}, {"quantity": "reaction energy to the lowest product found", "definition": "The same equation's energy, to the lowest product of this equation alone that DFT met in its search for paths, relaxed again. This case's series take this value. In it As97 is bonded to H104, As4 and As99; As98 is bonded to H103, As6 and As99; H103 is bonded to As98; H104 is bonded to As97.", "eV": {"r²SCAN+rVV10": 0.02, "HSE06-D3(BJ)": -0.07, "rev-vdW-DF2": 0.14, "RPBE": 0.31}, "agreement": "The slab's 3 methods with dispersion disagree on the sign, and span 0.21 eV."}], "notes": ["Where two minima follow each other on the path, the saddle between them wasn't located. They can differ in conformation or in bonding.", "No rate is given, since the barrier or the vibrations that were calculated don't support one."], "states": {"about": "All of these are r²SCAN+rVV10's, unless a key names another method. An atom's number is its place in the cell, and a bonded neighbour is any atom within about 1.3 times the sum of the covalent radii, which at a saddle can be a mere contact. Energies count from the surface before the step, with any arriving gas far away. An imaginary wavenumber is from DFT's curvature along a direction that the optimiser's model gave, so its size is a lower limit. Stiff vibrations are the harmonic ones above 1300 cm⁻¹, of the atoms around the reacting bonds alone. Bader's charges are left out where their basins were doubtful, and on a slab with covalent bonds between like atoms, where their signs can mislead. Löwdin's are on another scale, and are too positive by the electrons that their orbitals miss, as their mean shows. Atoms' moments are Hirshfeld's. A slab's gap and edges are those of the whole thin slab at its k-points, surface states and underside included, so they aren't the material's own. Those points omit Γ, so they can overstate even the slab's gap, and serve only to compare states. Where a molecule has no bound empty level, its LUMO is a state of its box. The dipole is the whole cell's, and is positive where its positive end is on top.", "in_order": [{"state": "the surface before the step", "is": "a minimum", "lengths_Å": {"As97–As98": 2.49}, "bonded_neighbours_Å": {"As97": "As4 2.45, As98 2.49, As99 2.50", "As98": "As6 2.45, As99 2.49, As97 2.49"}, "loewdin_charges_e": {"As97": 0.08, "As98": 0.08, "mean of all atoms": 0.03}, "gap_eV": {"r²SCAN+rVV10": 1.37, "HSE06-D3(BJ)": 1.68}, "band_edges_from_the_vacuum_eV": {"r²SCAN+rVV10": {"highest_filled": -5.44, "lowest_empty": -4.07}, "HSE06-D3(BJ)": {"highest_filled": -5.61, "lowest_empty": -3.93}}, "dipole_e_Å": -1.62}, {"state": "the arriving gas", "is": "a molecule of H₂", "lengths_Å": {"H103–H104": 0.74}, "stiff_vibrations_per_cm": [4431], "bonded_neighbours_Å": {"H103": "H104 0.74", "H104": "H103 0.74"}, "loewdin_charges_e": {"H103": 0.04, "H104": 0.04, "mean of all atoms": 0.04}, "homo_lumo_gap_eV": {"r²SCAN+rVV10": 10.91, "HSE06-D3(BJ)": 11.48}}, {"state": "the path's start", "is": "a minimum", "energy_eV": -0.02, "lengths_Å": {"H103–As98": 3.67, "H104–As97": 3.84, "H103–H104": 0.74, "As97–As98": 2.49}}, {"state": "intermediate 1", "is": "a minimum", "energy_eV": -0.02, "lengths_Å": {"H103–As98": 3.63, "H104–As97": 3.82, "H103–H104": 0.74, "As97–As98": 2.49}, "stiff_vibrations_per_cm": [4412], "bonded_neighbours_Å": {"As97": "As4 2.45, As98 2.49, As99 2.49", "As98": "As6 2.45, As99 2.49, As97 2.49", "H103": "H104 0.74", "H104": "H103 0.74"}, "loewdin_charges_e": {"As97": 0.08, "As98": 0.08, "H103": 0.04, "H104": 0.04, "mean of all atoms": 0.03}, "gap_eV": {"r²SCAN+rVV10": 1.37, "HSE06-D3(BJ)": 1.68}, "dipole_e_Å": -1.61}, {"state": "the saddle", "is": "a saddle", "lengths_Å": {"H103–As98": 2.56, "H104–As97": 2.65, "H103–H104": 0.76, "As97–As98": 4.02}, "angles_deg": {"H104–H103–As98": 134, "As97–As98–H103": 51, "H103–H104–As97": 123, "As98–As97–H104": 51}, "imaginary_wavenumber_per_cm": 1036, "stiff_vibrations_per_cm": [3697], "bonded_neighbours_Å": {"As97": "As4 2.39, As99 2.47", "As98": "As6 2.39, As99 2.47", "H103": "H104 0.76", "H104": "H103 0.76"}, "loewdin_charges_e": {"As97": 0.07, "As98": 0.07, "H103": 0.02, "H104": 0.03, "mean of all atoms": 0.03}, "moments_muB": {"cell": 2.0, "As97": 0.7, "As98": 0.69}, "gap_eV": {"r²SCAN+rVV10": 0.96, "HSE06-D3(BJ)": 1.34}, "dipole_e_Å": -1.62}, {"state": "the path's end", "is": "a minimum", "energy_eV": 0.14, "lengths_Å": {"H103–As98": 1.52, "H104–As97": 1.52, "H103–H104": 2.23, "As97–As98": 3.94}, "stiff_vibrations_per_cm": [2139, 2149], "bonded_neighbours_Å": {"As97": "H104 1.52, As4 2.46, As99 2.51", "As98": "H103 1.52, As6 2.46, As99 2.51", "H103": "As98 1.52", "H104": "As97 1.52"}, "loewdin_charges_e": {"As97": 0.1, "As98": 0.1, "H103": 0.02, "H104": 0.02, "mean of all atoms": 0.03}, "gap_eV": {"r²SCAN+rVV10": 1.38, "HSE06-D3(BJ)": 1.69}, "dipole_e_Å": -1.54}]}, "structures": {"about": "Positions in Å of the reacting groups and the atoms that hold them, with the vacuum along +z. The slab is periodic in its plane, so two bonded atoms may be printed a cell apart. The minima and saddles are r²SCAN+rVV10's.", "the path's start": "As4 8.76 2.26 16.88; As6 12.29 4.30 16.89; As97 9.21 3.05 19.15; As98 11.37 4.30 19.16; As99 9.21 5.55 19.15; H103 10.06 3.89 22.56; H104 9.83 4.60 22.61", "the saddle": "As4 8.68 2.23 16.90; As6 12.35 4.36 16.91; As97 8.31 3.14 19.09; As98 11.77 5.18 19.07; As99 9.31 5.39 19.22; H103 11.30 2.84 19.98; H104 10.67 2.40 20.04", "the path's end": "As4 8.66 2.21 16.87; As6 12.38 4.36 16.88; As97 8.38 3.06 19.15; As98 11.79 5.05 19.16; As99 9.30 5.40 19.23; H103 11.62 3.63 19.70; H104 9.70 2.50 19.67"}, "notes_on_the_results": {"doubts": ["The total spin changes between intermediate 1 and the saddle. The crossing between the spin states wasn't calculated, and may lie higher or slow the step.", "The total spin changes between the saddle and the path's end. The crossing between the spin states wasn't calculated, and may lie higher or slow the step."]}, "run_times": ["relaxations with the learned potential PET-MAD and D3(BJ) (102 atoms): 26 s on 8 vCPUs (AMD EPYC).", "search for the step's paths with the learned potential PET-MAD and D3(BJ) (104 atoms): 1,409 s on 16 vCPUs (Intel Xeon).", "r²SCAN+rVV10 relaxation in our DFT code, with the learned potential PET-MAD choosing the steps, 5 runs (102 to 104 atoms): 94 to 348 s each on 16 vCPUs (AMD EPYC, Intel Xeon).", "r²SCAN+rVV10 single point in our DFT code, with a search for lower electronic states, 9 runs (102 to 104 atoms): 210 to 1,413 s each on 16 vCPUs (AMD EPYC, AMD EPYC 9755, Intel Xeon, Intel Xeon 6975P-C, Intel Xeon Platinum 8488C).", "r²SCAN+rVV10 relaxation of a molecule in our DFT code, with the learned potential PET-MAD choosing the steps (2 atoms): 15 s on 8 vCPUs (AMD EPYC).", "r²SCAN+rVV10 single point of a molecule in our DFT code, with a search for lower electronic states (2 atoms): 18 s on 8 vCPUs (AMD EPYC).", "r²SCAN+rVV10 search for saddles and their ends in our DFT code, with the learned potential PET-MAD choosing the steps (104 atoms): 9,041 s on 16 vCPUs (AMD EPYC).", "r²SCAN+rVV10 search for saddles and their ends in our DFT code, with the learned potential PET-MAD choosing the steps (104 atoms): 10,703 s on 32 vCPUs (AMD EPYC).", "r²SCAN+rVV10 single point in our DFT code, with a search for lower electronic states, 4 runs (104 atoms): 147 to 357 s each on 32 vCPUs (AMD EPYC, Intel Xeon).", "search for the lowest product with the learned potential PET-MAD and D3(BJ) (104 atoms): 192 s on 16 vCPUs (Intel Xeon).", "rev-vdW-DF2 single point in our DFT code, with a search for lower electronic states, 2 runs (102 to 104 atoms): 129 to 152 s each on 16 vCPUs (AMD EPYC).", "RPBE single point in our DFT code, with a search for lower electronic states, 2 runs (102 to 104 atoms): 130 to 186 s each on 16 vCPUs (AMD EPYC).", "HSE06-D3(BJ) single point in our DFT code, with a search for lower electronic states (104 atoms): 44 s on one H100.", "ωB97M-V single point in our DFT code, with a search for lower electronic states (104 atoms): 139 s on one H100.", "rev-vdW-DF2 single point of a molecule in our DFT code, with a search for lower electronic states (2 atoms): 9 s on 8 vCPUs (AMD EPYC).", "RPBE single point of a molecule in our DFT code, with a search for lower electronic states (2 atoms): 6 s on 8 vCPUs (AMD EPYC).", "HSE06-D3(BJ) single point of a molecule in our DFT code, with a search for lower electronic states (2 atoms): 9 s on 8 vCPUs (AMD EPYC).", "HSE06-D3(BJ) single point in our DFT code, with a search for lower electronic states (102 atoms): 40 s on one H200.", "rev-vdW-DF2 single points on 3 structures in our DFT code, with a search for lower electronic states (104 atoms): 381 s on 32 vCPUs (AMD EPYC).", "RPBE single points on 3 structures in our DFT code, with a search for lower electronic states (104 atoms): 706 s on 32 vCPUs (Intel Xeon).", "HSE06-D3(BJ) single points on 3 structures in our DFT code, with a search for lower electronic states (104 atoms): 163 s on one H100.", "r²SCAN+rVV10 force constants by finite differences in our DFT code, 4 runs (102 to 104 atoms): 700 to 3,655 s each on 16 vCPUs (AMD EPYC, Intel Xeon, Intel Xeon Platinum 8488C).", "r²SCAN+rVV10 force constants by finite differences in our DFT code (2 atoms): 22 s on 8 vCPUs (AMD EPYC)."]}